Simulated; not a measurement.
{"formula": "Hf3ZrO8", "space_group": "P1", "property": "point defect", "of": {"defect": "N on O's site", "site": ["O", "1a", 0.8076, 0.7491, 0.7367]}, "method": {"name": "r²SCAN supercell at one k-point, searched from several starting structures in PBEsol, corrected for its size, and set against HSE06's band edges", "program": "VASP 6.6.1, with our DFT code for the band edges and the permittivity, and pydefect 0.10.1 for the correction", "known_error": "Twenty-four acceptors' levels were 0.26 eV from measured ones on average, and mostly too deep; formation energies were 0.5 eV off for Schottky and Frenkel pairs, nearly all in halides, and a like calculation of neutral oxygen vacancies was 0.8 eV off."}, "notes": ["The remaining notes are on the crystal's structure and ground state.", "The gap in r²SCAN is typically 20 to 30% too narrow, by our tests."], "caution": "Some of these results are doubtful; see the notes after them.", "values": {"host_band_gap_eV": 5.78, "stable_charges": null, "transition_levels": [{"charges": "+3/+2", "above_valence_band_eV": 1.02, "below_conduction_band_eV": 4.76}, {"charges": "+2/+1", "above_valence_band_eV": null, "below_conduction_band_eV": null}, {"charges": "+1/0", "above_valence_band_eV": null, "below_conduction_band_eV": null}, {"charges": "0/-1", "above_valence_band_eV": 1.63, "below_conduction_band_eV": 4.15}], "formation_energy_with_fermi_level_at_valence_band_top_eV": {"+3": -1.9, "+2": -0.89, "+1": null, "0": 2.27, "-1": 3.9}, "formation_energy_with_fermi_level_in_mid_gap_eV": 1.01, "growth_for_these_energies": {"favours_the_defect": "most", "chemical_potentials_from_elements_at_0_K_eV": {"N": -1.03, "O": -4.12}, "in_equilibrium_with": ["the phases into which the crystal would decompose, in its place", "N₂ gas at 1000 K and 1 bar", "solid ZrO₂ from the Materials Project", "solid Hf₃O₃N₂ from our own calculations"]}, "unpaired_electrons": {"+3": 0, "+2": 1, "+1": 0, "0": 1, "-1": 0}, "capture_of_a_carrier": {"charge_before": 0, "captures": "electron", "zero_phonon_line_eV": 4.15, "relaxation_energy_eV": 1.29, "mean_phonon_energy_meV": 54, "huang_rhys_factor": 23.8, "classical_barrier_to_nonradiative_capture_eV": 1.58, "emission_peak_if_radiative_eV": 2.86, "emission_width_at_300_K_eV": 0.7}}, "structure": {"cell": {"a": 5.041, "b": 5.069, "c": 5.256, "alpha": 90.09, "beta": 90.01, "gamma": 90.15}, "sites": [["Hf", "1a", 0, 0, 0], ["Hf", "1a", 0, 0.5007, 0.4353], ["Hf", "1a", 0.5346, 0.5004, 0.9356], ["Zr", "1a", 0.5329, 0.0008, 0.4989], ["O", "1a", 0.1954, 0.1417, 0.3358], ["O", "1a", 0.2008, 0.6429, 0.1035], ["O", "1a", 0.3369, 0.1406, 0.8374], ["O", "1a", 0.3373, 0.6371, 0.6027], ["O", "1a", 0.7301, 0.2514, 0.1981], ["O", "1a", 0.7312, 0.7498, 0.2353], ["O", "1a", 0.8069, 0.2504, 0.7001], ["O", "1a", 0.8076, 0.7491, 0.7367]], "relaxed_in": "r²SCAN", "starting_structure": "an ordered model of a disordered alloy, made by putting other elements into a structure from the Materials Project or the Crystallography Open Database and relaxing it with the learned potential PET-OMat"}, "ground_state": {"method": "r²SCAN", "program": "our DFT code", "energy_above_hull_meV_per_atom": 20, "magnetic_order": "none"}, "repeats": [{"of": "the study of a defect", "report": ["Where the record gives no value, any figure that this repeat has for it isn't a value either.", "With r²SCAN, our DFT code recomputed the charge states that are stable or nearly so, on VASP's structures, with its own PAW files and elemental energies. The conditions of growth, the permittivity and HSE06's shift of the band edges weren't recomputed. Our DFT code's orbitals weren't examined, so VASP's runs decide which states count, and which of them move with a band edge. VASP's values are in brackets. Counting from the valence-band top, it has (+3/+2) at 1.14 eV (1.02 eV); (+2/0) at 1.60 eV (1.58 eV); (0/−1) at 1.64 eV (1.63 eV). The defect's formation energy in mid-gap is 1.21 eV (1.01 eV), and its emission peaks at 2.86 eV (2.86 eV). The band is 0.70 eV wide (0.70 eV) at 300 K, but that keeps the phonons' energy from VASP's forces. The light is that of the transition that was picked from VASP's levels, and its relaxation is 1.28 eV (1.29 eV).", "The repeat doesn't remove any doubt that the notes give."], "run_times": {"this_calculation": ["Our DFT code, r²SCAN single point, 7 runs (96 atoms, 1 k-point): from 27 s to 67 s (spin-polarised) on 4 vCPUs (AMD EPYC), summing to 4.9 min.", "pydefect, finite-size charge corrections, 5 runs: 2 to 3 s each on 4 vCPUs (AMD EPYC), summing to 14 s.", "Our DFT code, r²SCAN single point with band energies (12 atoms, 128 k-points, bands at 26 k-points): 20 s on 4 vCPUs (AMD EPYC).", "Together these used 22 vCPU-minutes."]}}], "notes_on_the_results": {"notes": ["Charges from +3 to −1 were calculated, in a supercell of 96 atoms whose images lie 10.5 Å apart. There, at one mean-value k-point, away from Γ, VASP relaxed 15 defect structures with PBEsol, and then, with r²SCAN, the best at each charge that the defect held. A relaxation stops, often at its first step in the second functional, once it is predicted to gain under 4 meV more in the first or 8 meV in the second, and that gain is counted. One that runs out of steps may have up to 50 meV left. The size correction (after Kumagai and Oba) uses a static permittivity of 20 to 25 by axis. Of three sites it is on the one that is lowest at a charge of −1, by 0.00 and 0.35 eV in PBEsol. Its other charges were started only there, and on another site its levels may differ. Of the eight sites that O has, only three were calculated.", "Aligned by the mean electrostatic potential, HSE06's valence-band top lies 0.72 eV below r²SCAN's, and its conduction-band bottom 0.43 eV above r²SCAN's, whose gap is 4.63 eV with the supercell's settings. These values leave out spin–orbit coupling, which narrows the ground state's gap by 0.03 eV. Unless it is said below, a deep level stays put while those edges move, so its depth changes by that edge's shift.", "At a charge of −1, it has 3 Hf at 2.07 to 2.17 Å, 1 Zr at 2.17 Å and 3 O at 2.58 to 2.61 Å, where O had 3 Hf at 2.11 to 2.24 Å, 1 Zr at 2.26 Å and 3 O at 2.54 Å. At a charge of 0, with one unpaired electron and 63% of the atoms' spin on one N, it has 3 Hf at 2.13 to 2.23 Å, 1 Zr at 2.33 Å and 3 O at 2.46 to 2.63 Å, where O had 3 Hf at 2.11 to 2.24 Å, 1 Zr at 2.26 Å and 3 O at 2.54 Å. At a charge of +2, with one unpaired electron and 61% of the atoms' spin on one N, it has 2 O at 1.40 to 2.52 Å and 2 Hf at 2.23 Å, where O had 3 Hf at 2.11 to 2.24 Å, 1 Zr at 2.26 Å and 3 O at 2.54 Å, and lies 0.5 Å off the site. At a charge of +3, it has 2 O at 1.46 Å and 2 Hf at 2.30 Å, where O had 3 Hf at 2.11 to 2.24 Å, 1 Zr at 2.26 Å and 3 O at 2.54 Å, and lies 1.1 Å off the site.", "These energies put the crystal 20 meV per atom above its competing phases of other formulas, which is within the functional's error, so it is taken as level with them, which narrows the chemical potentials' range or fixes them.", "At a charge of 0 the defect can capture an electron from the conduction-band bottom, which frees 4.15 eV. The atoms then move, by 3.1 amu^½ Å in mass-weighted distance, and give 1.29 eV to phonons, so the emission peaks at 2.86 eV. Of that relaxation, 0.32 eV is the correction for the cell's size, mostly for the ions' polarisation beyond it. The motion and its forces are only those within the cell. By the forces that set off that motion, the phonons' mean energy is 54 meV, and so the Huang–Rhys factor is 24. That makes the band 0.62 eV wide at half its height in the cold, and 0.70 eV at 300 K. The two states' parabolas cross 1.6 eV up, which is the classical barrier to capture without light. Any error in HSE06's gap passes into these energies. Stiff modes rule the phonons' mean energy, so the Huang–Rhys factor is a lower bound. The electron is taken from its band's edge, though by this method it first traps itself in this crystal, by 0.44 eV, which would lower the zero-phonon line by as much. In our tests in GaN, this method's emission peaks were 0.15 to 0.9 eV too low.", "The closed shell at a charge of +1 came out unstable beside a stable open one, from whose structure it wasn't started. So a lower form or spin of it may have been missed, and its energy and levels aren't settled.", "These numbers aren't settled, and are only for information. The charges that came out stable are +3, +2, 0 and −1. With the Fermi level at the valence-band top, the formation energy came out at 0.83 eV at a charge of +1. Counted from the valence-band top, the runs put the level (+2/0) at 1.58 eV.", "N₂ and O₂ are taken as no richer than at 1000 K and 1 bar, and all else is at 0 K. With the Fermi level less than 0.63 eV above the valence-band top, or less than 1.88 eV below the conduction-band bottom, its energy is below zero, so it would form until it had pushed the Fermi level back.", "Its structure at a charge of +1 isn't described here, and may differ by bonds that are broken or made. Only the nearest neighbours are listed, so longer bonds may be left out. HSE06 often makes so wide a gap too narrow, by a few tenths of an eV or, in the widest, by over 2 eV, so levels may lie further from one edge or both than is given, and one just inside the true gap may be missed. The edges' error also passes into the formation energies of charged states, and of those with a shallow or localised carrier."]}, "run_times": {"this_property": ["Our DFT code, r²SCAN single point (12 atoms, 90 k-points): 11 s on 4 vCPUs (AMD EPYC).", "Our DFT code, HSE06 single point with band energies (12 atoms, 36 k-points, bands at 2 k-points): 37 s on 16 vCPUs (AMD EPYC).", "Our DFT code, r²SCAN single point with band energies (12 atoms, 128 k-points, bands at 4 k-points): 13 s on 4 vCPUs (AMD EPYC).", "Our DFT code, r²SCAN DFPT Γ-point phonons, permittivity and Born charges with their ground state (12 atoms, 90 k-points, 90-point k-mesh for the density and further k-points of its own for the field's response): 76 s on 16 vCPUs (Intel Xeon).", "pydefect, finite-size charge corrections, 18 runs: 2 to 3 s each on 4 vCPUs (AMD EPYC), summing to 48 s.", "Its runs, timed or not, include those on the perfect crystal, and any on an element, but not those behind its hull of competing phases."]}}